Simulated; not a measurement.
{"formula": "Cu(NO3)2", "space_group": "Pmn2_1", "property": "phonon spectrum", "method": {"name": "harmonic phonons by finite displacements in r²SCAN", "program": "The DFT code for the forces and phonopy 4.13 for the interpolation, with our own scripts for the force constants and sums", "known_error": "In our tests of r²SCAN on magnetic insulators, mostly with a U, the highest optical frequency at Γ, without any longitudinal shift, was typically 1% from the measured one and at worst 35% (17 crystals), and the entropy, which lacks the spins' part, up to 22% too low (4)."}, "notes": ["The force constants are from frozen waves at 10 distinct wavevectors, on a superlattice that is at least 19 Å across.", "The LO–TO splitting is from Born charges and ε∞ found by perturbation theory with PBEsol+U, on the crystal as relaxed in PBEsol+U, with a U of 7 eV on Cu, so the longitudinal modes and the highest frequency are less sure than the rest.", "The optical frequencies at Γ are without the shift of the longitudinal modes.", "The sums over the modes are given whether or not the crystal survives to each temperature, and leave out anharmonicity, thermal expansion and the spins' part.", "An instability between the calculated wavevectors could be missed, as could a weak one to a uniform strain.", "The Debye temperature is that of a Debye spectrum with the same mean frequency, and can lie far from the usual one, which rests on the sound waves.", "The dispersion's lines are in the reciprocal axes of the conventional cell, and run from Γ up to the wave that doubles the primitive cell. A point with * is interpolated, which is least sure for the lowest branches, and can make a real mode imaginary. At ζ = 0 the longitudinal modes have their shift for that direction. Only the lowest and the highest modes are listed, and … stands for the rest.", "Wavevectors q are in the reciprocal axes of the conventional cell.", "The remaining notes are on the crystal's structure and ground state.", "r²SCAN can choose the wrong magnetic order, or give one to a crystal that really has none."], "caution": "Some of these results are doubtful; see the notes after them.", "structure": {"cell": {"a": 11.124, "b": 5.077, "c": 8.361}, "sites": [["Cu", "4b", 0.249, 0.2259, 0], ["N", "2a", 0, 0.2296, 0.0412], ["N", "2a", 0, 0.7812, 0.4735], ["N", "4b", 0.2105, 0.23, 0.67], ["O", "2a", 0, 0.0483, 0.9463], ["O", "2a", 0, 0.6658, 0.6002], ["O", "4b", 0.0962, 0.332, 0.0951], ["O", "4b", 0.096, 0.8489, 0.401], ["O", "4b", 0.2015, 0.3799, 0.7896], ["O", "4b", 0.2118, 0.3202, 0.5339], ["O", "4b", 0.2182, 0.9838, 0.6949]], "relaxed_in": "r²SCAN", "starting_structure": "a calculated one from the Materials Project"}, "values": {"has_imaginary_modes": null, "highest_frequency_cm-1": 1546, "optical_frequencies_at_gamma_cm-1": [36, 41, 50, 54, 58, 60, 60, 73, 80, 91, 98, 100, 104, 112, 116, 118, 121, 129, 134, 138, 139, 143, 146, 148, 152, 152, 153, 159, 164, 182, 188, 192, 195, 200, 203, 207, 212, 220, 220, 221, 224, 234, 236, 245, 247, 275, 280, 286, 286, 301, 314, 353, 356, 358, 363, 416, 418, 723, 723, 731, 732, 746, 747, 748, 749, 762, 764, 764, 769, 771, 776, 781, 782, 787, 789, 789, 790, 793, 793, 794, 796, 1062, 1063, 1065, 1065, 1068, 1070, 1071, 1073, 1264, 1264, 1282, 1304, 1304, 1340, 1353, 1366, 1456, 1457, 1484, 1486, 1498, 1507, 1526, 1529], "highest_longitudinal_frequency_at_gamma_cm-1": 1546, "frequencies_at_zone_boundary_cm-1": {"q = (1/2, 0, 0)": [21, 21, 25, 25, 51, 51, 55, 55, 70, 70, 88, 88, 96, 96, 100, 100, 101, 101, 106, 106, 133, 133, 142, 142, 146, 146, 152, 152, 170, 170, 175, 175, 183, 183, 192, 192, 199, 199, 204, 204, 222, 222, 231, 231, 236, 236, 237, 237, 248, 248, 287, 287, 310, 310, 358, 358, 394, 394, 409, 409, 726, 726, 728, 728, 747, 747, 748, 748, 763, 763, 767, 767, 776, 776, 780, 780, 789, 789, 790, 790, 792, 792, 794, 794, 1063, 1063, 1064, 1064, 1068, 1068, 1072, 1072, 1264, 1264, 1304, 1304, 1347, 1347, 1368, 1368, 1457, 1457, 1485, 1485, 1502, 1502, 1527, 1527], "q = (0, 0, 1/2)": [36, 36, 38, 38, 55, 55, 60, 60, 60, 60, 78, 78, 90, 90, 98, 98, 116, 116, 116, 116, 125, 125, 139, 139, 147, 147, 150, 150, 157, 157, 158, 158, 184, 184, 192, 192, 204, 204, 212, 212, 214, 214, 227, 227, 235, 235, 250, 250, 264, 264, 286, 286, 339, 339, 347, 347, 359, 359, 417, 417, 723, 723, 731, 731, 748, 748, 750, 750, 762, 762, 765, 765, 774, 774, 781, 781, 787, 787, 790, 790, 793, 793, 796, 796, 1062, 1062, 1066, 1066, 1070, 1070, 1071, 1071, 1270, 1270, 1284, 1284, 1333, 1333, 1353, 1353, 1477, 1477, 1488, 1488, 1508, 1508, 1532, 1532], "q = (0, 1/2, 0)": [38, 44, 49, 54, 55, 61, 69, 74, 76, 79, 85, 88, 96, 99, 100, 101, 111, 114, 117, 121, 123, 124, 135, 139, 146, 147, 153, 155, 168, 171, 176, 182, 182, 185, 188, 195, 195, 201, 202, 210, 213, 216, 220, 226, 228, 237, 237, 245, 276, 282, 283, 295, 312, 319, 353, 359, 362, 363, 417, 417, 723, 723, 732, 732, 745, 746, 748, 750, 759, 762, 764, 765, 773, 776, 782, 782, 787, 788, 790, 790, 793, 793, 795, 795, 1063, 1063, 1065, 1066, 1066, 1069, 1073, 1074, 1265, 1272, 1272, 1297, 1324, 1331, 1371, 1378, 1452, 1468, 1486, 1494, 1513, 1520, 1530, 1537], "q = (1/2, 0, 1/2)": [40, 40, 47, 47, 51, 51, 65, 65, 67, 67, 85, 85, 88, 88, 97, 97, 100, 100, 115, 115, 127, 127, 141, 141, 144, 144, 155, 155, 172, 172, 173, 173, 179, 179, 192, 192, 196, 196, 208, 208, 221, 221, 226, 226, 235, 235, 239, 239, 256, 256, 266, 266, 343, 343, 345, 345, 397, 397, 401, 401, 726, 726, 728, 728, 749, 749, 750, 750, 763, 763, 764, 764, 776, 776, 780, 780, 788, 788, 790, 790, 793, 793, 794, 794, 1063, 1063, 1065, 1065, 1070, 1070, 1071, 1071, 1275, 1275, 1284, 1284, 1338, 1338, 1352, 1352, 1480, 1480, 1485, 1485, 1504, 1504, 1529, 1529], "q = (1/2, 1/2, 1/2)": [40, 40, 56, 56, 63, 63, 64, 64, 71, 71, 89, 89, 93, 93, 98, 98, 107, 107, 109, 109, 133, 133, 140, 140, 155, 155, 159, 159, 171, 171, 176, 176, 183, 183, 192, 192, 205, 205, 207, 207, 224, 224, 228, 228, 232, 232, 243, 243, 253, 253, 260, 260, 344, 344, 345, 345, 394, 394, 398, 398, 726, 726, 728, 728, 747, 747, 748, 748, 762, 762, 763, 763, 777, 777, 781, 781, 789, 789, 790, 790, 792, 792, 794, 794, 1063, 1063, 1065, 1065, 1070, 1070, 1071, 1071, 1274, 1274, 1278, 1278, 1342, 1342, 1353, 1353, 1476, 1476, 1481, 1481, 1516, 1516, 1532, 1532], "q = (0, 1/2, 1/2)": [43, 43, 48, 48, 53, 53, 66, 66, 68, 68, 86, 86, 96, 96, 103, 103, 105, 105, 124, 124, 125, 125, 134, 134, 151, 151, 152, 152, 166, 166, 179, 179, 189, 189, 193, 193, 199, 199, 211, 211, 216, 216, 228, 228, 239, 239, 247, 247, 256, 256, 283, 283, 342, 342, 345, 345, 357, 357, 417, 417, 723, 723, 732, 732, 747, 747, 748, 748, 759, 759, 764, 764, 775, 775, 782, 782, 788, 788, 790, 790, 793, 793, 795, 795, 1063, 1063, 1066, 1066, 1070, 1070, 1071, 1071, 1271, 1271, 1279, 1279, 1341, 1341, 1352, 1352, 1477, 1477, 1480, 1480, 1519, 1519, 1533, 1533], "q = (1/2, 1/2, 0)": [47, 47, 56, 56, 69, 69, 71, 71, 77, 77, 86, 86, 90, 90, 101, 101, 110, 110, 114, 114, 129, 129, 135, 135, 153, 153, 162, 162, 170, 170, 179, 179, 184, 184, 191, 191, 198, 198, 208, 208, 213, 213, 229, 229, 231, 231, 240, 240, 242, 242, 291, 291, 315, 315, 363, 363, 394, 394, 398, 398, 726, 726, 728, 728, 746, 746, 749, 749, 762, 762, 763, 763, 777, 777, 781, 781, 789, 789, 790, 790, 792, 792, 793, 793, 1064, 1064, 1065, 1065, 1068, 1068, 1074, 1074, 1268, 1268, 1288, 1288, 1327, 1327, 1376, 1376, 1459, 1459, 1490, 1490, 1515, 1515, 1533, 1533]}, "dispersion_cm-1": {"(ζ, 0, 0)": {"ζ = 0": [0, 0, 0, 37, 41, 50, 54, 58, 60, 60, 73, 80, 91, 98, 100, 104, 112, "…", 1486, 1498, 1507, 1526, 1529], "ζ = 1/4*": [10, 13, 31, 35, 36, 48, 54, 60, 63, 72, 75, 80, 91, 96, 98, "…", 1486, 1499, 1505, 1526, 1528], "ζ = 1/2": [21, 21, 25, 25, 51, 51, 55, 55, 70, 70, 88, 88, 96, 96, 101, 101, 101, 101, 106, 106, 133, 133, 142, 142, 146, 146, 152, 152, 170, 170, 175, 175, "…", 1368, 1368, 1457, 1457, 1485, 1485, 1502, 1502, 1527, 1527]}, "(0, ζ, 0)": {"ζ = 0": [0, 0, 0, 36, 41, 51, 54, 58, 60, 60, 73, 80, 91, 99, 100, 104, 112, "…", 1487, 1498, 1512, 1526, 1546], "ζ = 1/4*": [22, 35, 45, 52, 53, 58, 61, 61, 63, 71, 73, 90, 92, 98, 101, "…", 1490, 1506, 1516, 1528, 1542], "ζ = 1/2": [38, 44, 49, 54, 55, 61, 69, 74, 76, 79, 85, 88, 96, 99, 100, "…", 1494, 1513, 1520, 1530, 1537]}, "(0, 0, ζ)": {"ζ = 0": [0, 0, 0, 36, 41, 50, 54, 58, 60, 60, 73, 80, 91, 98, 100, 104, 112, "…", 1488, 1507, 1511, 1529, 1533], "ζ = 1/4*": [18, 27, 32, 47, 50, 51, 52, 56, 60, 60, 72, 79, 92, 94, 99, "…", 1488, 1507, 1510, 1530, 1533], "ζ = 1/2": [36, 36, 38, 38, 55, 55, 60, 60, 60, 60, 78, 78, 90, 90, 98, 98, 116, 116, 116, 116, 125, 125, 139, 139, 147, 147, 150, 150, 157, 157, "…", 1353, 1353, 1477, 1477, 1488, 1488, 1508, 1508, 1532, 1532]}}, "density_of_states": {"bin_width_cm-1": 100, "percent_of_modes": [14, 21, 14, 6, 2, 0, 0, 22, 0, 0, 7, 0, 3, 4, 4, 4]}, "mean_frequency_cm-1": 558, "mean_frequency_by_element_cm-1": {"Cu": 191, "N": 930, "O": 495}, "debye_temperature_of_the_mean_frequency_K": 1070, "widest_gap_cm-1": 280, "branch_groups": [{"branches": 60, "range_cm-1": [0, 443], "kinetic_energy_percent": {"O": 71, "Cu": 20}}, {"branches": 4, "range_cm-1": [723, 732], "kinetic_energy_percent": {"O": 94}}, {"branches": 4, "range_cm-1": [745, 750], "kinetic_energy_percent": {"O": 94}}, {"branches": 16, "range_cm-1": [759, 796], "kinetic_energy_percent": {"O": 59, "N": 41}}, {"branches": 8, "range_cm-1": [1062, 1074], "kinetic_energy_percent": {"O": 97}}, {"branches": 8, "range_cm-1": [1263, 1380], "kinetic_energy_percent": {"N": 73, "O": 27}}, {"branches": 8, "range_cm-1": [1452, 1546], "kinetic_energy_percent": {"N": 67, "O": 33}}], "zero_point_energy_meV_per_atom": 103.7, "vibrational_free_energy_meV_per_atom": {"50 K": 103, "100 K": 101, "200 K": 90, "298 K": 73, "600 K": -9, "1000 K": -167}, "vibrational_entropy_J_per_K_mol_atoms": {"50 K": 2.4, "100 K": 6.7, "200 K": 14.0, "298 K": 19.5, "600 K": 32.1, "1000 K": 43.2}, "isochoric_heat_capacity_J_per_K_mol_atoms": {"50 K": 4.2, "100 K": 8.4, "200 K": 12.6, "298 K": 15.3, "600 K": 20.5, "1000 K": 22.9}, "isochoric_specific_heat_at_298_K_J_per_g_K": 0.734, "mean_on_site_force_constant_N_per_m": {"Cu": 197, "N": 923, "O": 394}, "rms_displacement_along_one_axis_at_298_K_Å": null, "rms_displacement_along_one_axis_at_0_K_Å": null, "rms_displacement_by_axis_at_298_K_Å": null}, "ground_state": {"method": "r²SCAN", "program": "dft", "energy_above_hull_meV_per_atom": 0, "magnetic_order": "antiferromagnetic"}, "notes_on_the_results": {"notes": ["The mode of 21 cm⁻¹ at q = (1/2, 0, 0) is within the calculation's noise of zero, and so might be imaginary.", "The zone's boundary is listed only where a wave doubles the cell. The softest mode there has 51% of its kinetic energy on O, 36% on Cu and 13% on N, and moves the atoms mostly along b.", "A mode at Γ or on the zone's boundary is too soft, beside the calculation's noise, to be sure of its frequency or that it's real, so the displacements are unsettled and may be far off, and the sums at 50 to 200 K are less sure than the rest.", "The forces are those of its calculated antiferromagnetic order at 0 K.", "The remaining notes are on the crystal's structure and ground state.", "Without a U, the gap in r²SCAN of a compound with moments on an open d shell can be several times too narrow."]}, "run_times": {"this_property": ["r²SCAN single point, 254 runs (spin-polarised): from 36 s (36 atoms, 64 k-points) to 3.8 min (72 atoms, 32 k-points) on 16 vCPUs (AMD EPYC), summing to 7.7 h.", "r²SCAN single point, 112 runs (144 atoms, 16 k-points, spin-polarised): 1.8 to 12 min each on 16 vCPUs, summing to 6.8 h.", "PBEsol+U single point, 2 runs (36 atoms, 24 k-points, spin-polarised): 40 to 47 s each on 4 vCPUs (AMD EPYC).", "PBEsol+U single point (36 atoms, 96 k-points, spin-polarised): 52 s on 16 vCPUs (AMD EPYC).", "PBEsol+U search for the lowest filling of the orbitals (36 atoms, 8 k-points, spin-polarised, light settings): 38 s on 4 vCPUs (AMD EPYC).", "PBEsol+U relaxation (36 atoms, 24 k-points, spin-polarised, 8 steps): 41 s on 16 vCPUs (AMD EPYC).", "PBEsol+U single point with band energies, 3 runs (36 atoms, 96 k-points, spin-polarised): from 60 s (bands at 17 k-points) to 88 s (bands at 74 k-points) on 16 vCPUs (AMD EPYC), summing to 3.5 min.", "PBEsol+U DFPT permittivity and Born charges with their ground state (36 atoms, 36 k-points, 144-point k-mesh for the field's response in a reduced basis, spin-polarised): 10 min on 16 vCPUs (AMD EPYC).", "phonopy, phonon spectrum and thermal properties from given force constants (36 atoms): 17 s on 4 vCPUs (Intel Xeon).", "phonopy, phonon density of states from given force constants (36 atoms): 3 s on 4 vCPUs (Intel Xeon).", "phonopy, phonon dispersion from given force constants (36 atoms): 3 s on 4 vCPUs (Intel Xeon).", "Together these used 236 vCPU-hours."]}}